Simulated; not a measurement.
{"formula": "SnTe", "space_group": "Fm-3m", "property": "relaxed structure and ground state", "method": {"name": "PBEsol", "program": "VASP 6.6.1", "in_general": "The crystal is relaxed with density functional theory in VASP, a plane-wave PAW code, using PBEsol, a GGA functional, with spin. DFT starts from a learned potential's guess (PET-MAD or PET-OMat) where that lies near the starting structure, and from the starting structure too where the guess goes far. A few collinear magnetic orders are tried wherever a moment survives, and the relaxation keeps the starting symmetry unless such an order lowers it. All this is at 0 K, for perfectly ordered crystals, without zero-point energy, spin–orbit coupling, a Hubbard U or long-range dispersion forces. VASP gives the energies, forces and stresses, and our own optimiser moves the atoms and the cell, with the stress corrected for the finite cutoff."}, "structure": {"cell": {"a": 6.287}, "sites": [["Sn", "4a", 0, 0, 0], ["Te", "4b", 0.5, 0.5, 0.5]], "relaxed_in": "PBEsol", "starting_structure": "a measured one from the Crystallography Open Database", "before_relaxation": {"space_group": "Fm-3m", "cell": {"a": 6.32}, "sites": [["Sn", "4a", 0, 0, 0], ["Te", "4b", 0.5, 0.5, 0.5]]}}, "values": {"volume_Å3_per_atom": 31.06, "density_g_per_cm3": 6.59, "formation_energy_eV_per_atom": -0.277, "band_gap_eV": 0.0, "magnetic_order": "none"}, "measured": ["Measured at an unlisted temperature: a = 6.320 Å (Russian Journal of Inorganic Chemistry 31, 729, 1986; COD 4031692). The relaxed volume is 1.6% smaller."], "notes_on_the_results": {"notes": ["Relaxed SnTe: space group Fm-3m, 2 atoms in the primitive cell, 31.06 Å³ per atom, 6.59 g/cm³", "Neighbours: Sn has 6 Te at 3.14 Å [SnTe₆ octahedron]. Te has 6 Sn at 3.14 Å.", "Formation energy: −0.277 eV per atom, from white Sn (space group I4_1/amd; PBEsol puts this form 30 meV per atom lower than grey Sn) and trigonal Te (space group P3_121).", "Magnetism: no moments survive from a start with parallel spins.", "Band gap (PBEsol): none, or under 0.05 eV, as the valence and conduction bands touch or nearly do. They are at most 0.02 eV apart, and the search goes no further. The density of states at the Fermi level, averaged over about 0.1 eV, is under 0.02 per eV per atom."]}, "run_times": {"this_calculation": ["VASP, PBEsol single point, 2 runs (2 atoms): 9 s (4×4×4 k-mesh, spin-polarised, light settings) and 9 s (7×7×7 k-mesh) on 16 vCPUs (AMD EPYC).", "The learned potential PET-OMat, finite-difference Hessian to precondition DFT's relaxation (2 atoms): 11 s on 4 vCPUs (AMD EPYC).", "VASP, PBEsol relaxation (2 atoms, 9×9×9 k-mesh, 3 steps): 28 s on 16 vCPUs (AMD EPYC).", "VASP, PBEsol single point with band energies (2 atoms, 7×7×7 k-mesh, bands at 374 k-points): 37 s on 16 vCPUs (AMD EPYC).", "Together these used 23 vCPU-minutes."]}}